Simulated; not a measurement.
{"formula": "RhSbAs", "space_group": "P2_1/c", "property": "self-trapping of a carrier as a small polaron", "of": {"carrier": "hole"}, "method": {"name": "r²SCAN supercell at one k-point, searched from several distortions in PBEsol, with the carrier's self-interaction avoided by taking its energy from an orbital of the distorted, neutral cell and its forces from a run with a twentieth of it", "program": "VASP 6.6.1, with our DFT code for the permittivities", "known_error": "In 34 cases in oxides and halides, of which only three were free holes, it agreed with measurement on whether a carrier traps itself."}, "notes": ["A starting distortion around a single atom was calculated for Rh, As and Sb. Much of the valence-band top lies on Rh.", "The values leave out spin–orbit coupling."], "caution": "The crystal's structure or ground state is in some doubt; see the notes after the results.", "values": {"trapping_energy_eV": 0.0}, "structure": {"cell": {"a": 6.384, "b": 6.352, "c": 6.433, "beta": 114.83}, "sites": [["Rh", "4e", 0.2152, 0.008, 0.2062], ["Sb", "4e", 0.3445, 0.6285, 0.134], ["As", "4e", 0.1524, 0.1368, 0.8252]], "relaxed_in": "r²SCAN", "starting_structure": "a calculated one from the Materials Project"}, "ground_state": {"method": "r²SCAN", "program": "our DFT code", "energy_above_hull_meV_per_atom": 0, "magnetic_order": "none"}, "notes_on_the_results": {"notes": ["The supercell has 72 atoms, and its images lie 11.7 Å apart. In that cell, at one mean-value k-point, away from Γ, VASP relaxed five starting distortions with PBEsol, in which none bound the hole, and then the likeliest of them with r²SCAN. In r²SCAN, at that k-point, the undistorted cell's highest filled orbital is 37% on As, 32% on Sb and 31% on Rh, counting only what lies within spheres about the atoms.", "No self-trapped hole was found. From the likeliest starting structure it spread too far to count as localised in both functionals, even when the forces that it exerts on the atoms were artificially increased. So the trapping energy is given as 0. A large polaron, wider than the cell, isn't ruled out.", "The remaining notes are on the crystal's structure and ground state.", "In r²SCAN, a gap as narrow as this crystal's is often half the real one, or less."]}, "run_times": {"this_property": ["Our DFT code, r²SCAN single point (12 atoms, 40 k-points): 6 s on 4 vCPUs (AMD EPYC 9R45).", "Our DFT code, r²SCAN DFPT permittivity and Born charges with their ground state (12 atoms, 36 k-points): 2.7 min on 16 vCPUs (AMD EPYC).", "Our DFT code, r²SCAN DFPT Γ-point phonons with their ground state (12 atoms, 36 k-points): 12 min on 16 vCPUs (AMD EPYC)."]}}